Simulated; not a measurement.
{"material": "amorphous Si₈₈La₁₂ oxynitride with 63% N", "family": "silicate glasses and oxynitrides", "design": {"base": "Si", "second": "La", "second_percent": 12, "third": null, "third_percent": 0, "fourth": null, "fourth_percent": 0, "nitrogen": 63}, "nominal_atomic_percent": {"La": 4.85, "N": 37.55, "O": 22.05, "Si": 35.55}, "method": "One cell of this glass, which learned potentials quenched from the melt and DFT then relaxed. One cell's values scatter about the glass's. Springs kept the hot anions from pairing. So fast a quench leaves more disorder than a real glass has, and the composition may really crystallise or unmix. VASP then calculated the cells in r²SCAN+rVV10 at one k-point, without spin. A cell counts as relaxed if no force is over 0.15 eV/Å. A learned potential proposes how the ions follow a strain or a field, and directions in which it slides are pinned. That can leave one cell's modulus a fifth too high. The moduli are Voigt's averages, an upper bound. Neighbours are counted within 1.32 times the cation's usual distance to its three nearest anions, and their means are over the cations. The mean bond length averages each kind of bond's median. The formation energy is from the elements' crystals and molecules, whose runs had their own cutoff and k-meshes, with no correction. The electrons' responses are plain r²SCAN's. The spectrum is of independent electrons on a finer mesh, with the empty bands raised by HSE06's shift. Tauc's line is fitted where α is 30,000 to 200,000 per cm, and no gap is given where it ends well below the cells' lowest transitions. The index is at 633 nm, from ε∞ in a finite field, with that spectrum's dispersion.", "check_against_measurements": {"summary": "Against measurements on dense films and bulk glasses of oxides and oxynitrides, this method's mean error, and its root-mean-square error in a change, were: density 1% low and 5% (45 cases); Young's modulus 18% low and 21% (29 cases); index 1% high and 3% (34 cases); dielectric constant κ 3% low and 37% (76 cases); Tauc gap 13% low and 23% (31 cases, and 1 with no value). Over amorphous materials of all sorts, they were 1% high and 2% for 50 bond lengths, and 1% high and 13% for 53 coordination numbers. No formation energy or thermal conductivity was compared.", "properties": {"density": {"bar": "met", "least_change_taken_as_resolved": "12%"}, "Young's modulus": {"bar": "missed, with an error in a change of 21% (23% among films), against a bar of 11% and 64% for predicting no change", "least_change_taken_as_resolved": "26%"}, "refractive index": {"bar": "missed, with an error in a change of 4.1% among films, against a bar of 3.5% and 19% for predicting no change", "least_change_taken_as_resolved": "7%"}, "dielectric constant κ": {"bar": "missed, with an error in a change of 37% (45% among films), against a bar of 15% and 90% for predicting no change", "least_change_taken_as_resolved": "57%"}, "Tauc gap": {"bar": "missed, with an error in a change of 23%, against a bar of 9% and 39% for predicting no change", "least_change_taken_as_resolved": "26%"}, "mean bond length": {"bar": "missed, with an error in a change of 2.7% among films, against a bar of 2% and 22% for predicting no change", "least_change_taken_as_resolved": "4%"}, "mean coordination number": {"bar": "missed, with an error in a change of 13% (15% among films), against a bar of 10% and 69% for predicting no change", "least_change_taken_as_resolved": "17%"}}}, "atoms_in_the_cell": {"La": 5, "N": 39, "O": 23, "Si": 37}, "density_g_per_cm3": 3.525, "youngs_modulus_gpa": 154.838, "mean_coordination": 4.31, "mean_bond_length_angstrom": 1.87, "formation_energy_ev_per_atom": -1.815, "bulk_modulus_gpa": 108.629, "shear_modulus_gpa": 61.325, "failures": [], "structure_from_the_learned_potential": {"cubic_cell_side_angstrom": 10.763, "positions_angstrom": {"La": [[1.308, 6.584, 10.3], [6.439, 9.346, 3.889], [5.233, 4.766, 3.655], [2.451, 2.752, 5.461], [8.797, 1.933, 3.97]], "N": [[0.734, 9.464, 8.504], [7.786, 2.033, 8.994], [4.823, 5.079, 9.239], [8.348, 8.078, 8.132], [9.262, 3.959, 6.106], [1.991, 10.358, 6.581], [3.149, 6.708, 7.668], [7.073, 10.614, 7.797], [2.002, 10.088, 2.233], [5.099, 1.711, 9.304], [9.046, 6.431, 6.018], [1.348, 8.721, 0.301], [9.903, 0.686, 2.164], [8.412, 6.329, 1.735], [1.035, 5.279, 6.405], [7.252, 1.142, 0.831], [4.751, 7.294, 2.916], [0.658, 0.252, 10.59], [1.015, 2.554, 1.441], [8.99, 10.416, 9.826], [9.729, 2.6, 0.091], [3.537, 0.104, 0.123], [8.023, 9.27, 1.529], [2.514, 4.291, 3.077], [9.238, 3.766, 2.514], [5.051, 0.094, 2.344], [5.726, 7.659, 8.305], [3.624, 9.383, 8.785], [0.292, 5.308, 1.447], [1.961, 7.254, 2.755], [3.475, 9.484, 4.141], [6.296, 9.587, 10.1], [7.54, 6.208, 9.854], [10.706, 5.67, 3.918], [10.292, 5.819, 8.786], [5.668, 5.533, 1.043], [3.597, 3.063, 0.461], [9.755, 7.889, 10.456], [10.243, 8.519, 2.391]], "O": [[3.612, 4.174, 6.82], [2.047, 4.711, 8.884], [7.297, 8.395, 5.685], [6.608, 0.992, 4.553], [4.32, 8.186, 0.367], [6.171, 2.23, 6.838], [0.159, 2.151, 5.358], [0.322, 3.149, 7.89], [4.336, 8.793, 6.351], [7.087, 4.828, 4.829], [3.362, 5.812, 0.704], [6.893, 5.265, 7.422], [9.541, 1.128, 7.245], [2.505, 1.232, 8.799], [5.878, 2.881, 2.398], [9.889, 9.153, 6.219], [8.606, 10.216, 4.002], [4.239, 0.672, 5.822], [3.174, 6.639, 4.968], [2.98, 1.627, 3.023], [7.427, 3.868, 0.303], [1.264, 7.91, 6.097], [4.677, 2.886, 4.811]], "Si": [[0.628, 9.235, 6.8], [3.67, 1.631, 10.008], [4.567, 6.888, 1.3], [10.13, 2.566, 6.71], [9.607, 5.386, 2.595], [0.575, 4.75, 8.036], [6.893, 9.018, 8.514], [1.37, 5.56, 2.859], [4.42, 4.611, 0.116], [3.438, 10.762, 2.871], [4.564, 9.574, 10.262], [8.538, 0.594, 8.432], [9.022, 6.902, 9.206], [6.308, 1.467, 8.276], [7.338, 5.45, 0.605], [2.255, 10.436, 8.33], [3.513, 5.053, 8.119], [10.578, 9.541, 10.006], [3.336, 7.74, 3.714], [2.554, 2.924, 1.997], [7.608, 10.298, 0.2], [10.677, 1.345, 0.843], [7.91, 5.098, 6.168], [2.162, 6.599, 6.26], [10.291, 5.378, 5.54], [5.927, 1.413, 1.861], [8.044, 2.446, 10.62], [8.657, 8.054, 6.424], [9.313, 9.978, 2.595], [6.253, 6.042, 8.701], [4.183, 8.082, 7.804], [9.056, 7.892, 1.261], [1.146, 8.587, 2.058], [10.446, 3.626, 1.299], [3.45, 10.01, 5.746], [1.999, 10.283, 0.547], [5.52, 1.702, 5.471]]}}, "structure_relaxed_by_dft": {"cubic_cell_side_angstrom": 10.765, "positions_angstrom": {"La": [[1.33, 6.597, 10.315], [6.422, 9.366, 3.923], [5.246, 4.786, 3.639], [2.44, 2.796, 5.417], [8.829, 1.921, 3.989]], "N": [[0.723, 9.471, 8.496], [7.784, 2.029, 9.006], [4.834, 5.081, 9.242], [8.36, 8.085, 8.132], [9.272, 3.96, 6.119], [1.998, 10.353, 6.572], [3.156, 6.706, 7.676], [7.066, 10.621, 7.807], [1.997, 10.094, 2.24], [5.08, 1.741, 9.276], [9.053, 6.431, 6.025], [1.329, 8.727, 0.314], [9.914, 0.678, 2.179], [8.412, 6.329, 1.739], [1.042, 5.268, 6.413], [7.251, 1.146, 0.839], [4.757, 7.293, 2.913], [0.648, 0.249, 10.591], [1.021, 2.555, 1.437], [8.979, 10.406, 9.834], [9.719, 2.592, 0.12], [3.532, 0.104, 0.125], [8.023, 9.273, 1.536], [2.522, 4.286, 3.078], [9.253, 3.763, 2.532], [5.057, 0.085, 2.344], [5.735, 7.657, 8.307], [3.621, 9.386, 8.784], [0.29, 5.302, 1.454], [1.968, 7.25, 2.748], [3.48, 9.476, 4.133], [6.287, 9.587, 10.105], [7.548, 6.214, 9.859], [10.719, 5.678, 3.924], [10.311, 5.824, 8.8], [5.667, 5.542, 1.032], [3.58, 3.066, 0.443], [9.76, 7.891, 10.463], [10.241, 8.518, 2.4]], "O": [[3.596, 4.157, 6.834], [2.054, 4.711, 8.901], [7.293, 8.377, 5.682], [6.613, 1.051, 4.499], [4.295, 8.177, 0.355], [6.208, 2.228, 6.816], [0.172, 2.145, 5.385], [0.321, 3.147, 7.912], [4.338, 8.796, 6.351], [7.106, 4.832, 4.82], [3.36, 5.802, 0.703], [6.901, 5.263, 7.421], [9.542, 1.127, 7.26], [2.485, 1.223, 8.81], [5.823, 2.9, 2.36], [9.894, 9.156, 6.203], [8.593, 10.219, 4.007], [4.264, 0.67, 5.8], [3.172, 6.634, 4.963], [2.989, 1.625, 3.012], [7.422, 3.873, 0.306], [1.261, 7.9, 6.104], [4.68, 2.917, 4.807]], "Si": [[0.629, 9.235, 6.795], [3.66, 1.631, 9.999], [4.564, 6.887, 1.297], [10.13, 2.565, 6.734], [9.611, 5.388, 2.603], [0.586, 4.747, 8.051], [6.898, 9.019, 8.514], [1.378, 5.559, 2.858], [4.429, 4.599, 0.111], [3.443, 10.76, 2.862], [4.555, 9.575, 10.266], [8.534, 0.588, 8.445], [9.032, 6.906, 9.211], [6.305, 1.483, 8.271], [7.339, 5.457, 0.606], [2.247, 10.431, 8.325], [3.522, 5.05, 8.129], [10.578, 9.539, 10.008], [3.34, 7.738, 3.709], [2.564, 2.926, 1.989], [7.599, 10.299, 0.208], [10.683, 1.34, 0.85], [7.92, 5.096, 6.169], [2.17, 6.592, 6.266], [10.303, 5.386, 5.543], [5.93, 1.414, 1.879], [8.038, 2.447, 10.633], [8.664, 8.054, 6.425], [9.309, 9.975, 2.601], [6.263, 6.043, 8.704], [4.191, 8.085, 7.809], [9.058, 7.891, 1.265], [1.144, 8.593, 2.067], [10.451, 3.619, 1.308], [3.458, 10.015, 5.733], [1.991, 10.288, 0.552], [5.523, 1.727, 5.453]]}}, "run_times": ["melt and quench on the learned potential PET-MAD-S 1.6 (with VASP's single points, to correct its pressure), 6 runs (99 to 104 atoms): 4,505 to 8,112 s each on 4 vCPUs (AMD EPYC, Intel Xeon).", "r²SCAN+rVV10 relaxation in VASP, 6 runs (99 to 104 atoms): 297 to 1,021 s each on 16 vCPUs (AMD EPYC, Intel Xeon).", "r²SCAN response to a field in VASP, 4 runs (99 to 104 atoms): 1,729 to 2,339 s each on 16 vCPUs (AMD EPYC).", "r²SCAN+rVV10 force constants in VASP, 4 runs (99 to 104 atoms): 442 to 887 s each on 16 vCPUs (AMD EPYC).", "r²SCAN+rVV10 elastic constants in VASP, 6 runs (99 to 104 atoms): 739 to 1,247 s each on 16 vCPUs (AMD EPYC, Intel Xeon).", "HSE06 levels in VASP, 4 runs (99 to 104 atoms): 164 to 393 s each on 16 vCPUs (AMD EPYC, Intel Xeon).", "r²SCAN optical spectrum in VASP, 4 runs (99 to 104 atoms): 797 to 1,156 s each on 16 vCPUs (AMD EPYC)."]}